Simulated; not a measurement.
{"formula": "V2O5", "space_group": "C2/m", "property": "electric field gradients and quadrupole couplings", "method": {"name": "r²SCAN", "program": "dft", "known_error": "In our tests on 74 crystals, 83 quadrupole couplings of various elements lay typically 10% from the measured ones, and within 25% four times in five, though small ones can be far off."}, "notes": ["The gradients are for atoms at rest. Vzz is the tensor's principal value of largest size. A coupling is the size of eQVzz/h, for the isotope's tabulated quadrupole moment Q (Stone, IAEA, INDC(NDS)-0833, 2021). A site's number counts its element's sites in the structure's order.", "The remaining notes are on the crystal's structure and ground state.", "The gap in r²SCAN is typically 20 to 30% too narrow, by our tests."], "caution": "Some of these results are doubtful; see the notes after them.", "values": {"sites": {"V1": {"Vzz_1e21_V_per_m2": 5.21, "asymmetry": 0.67, "Vzz_axis": "at 76° to its shortest bond (to O)", "isotope": "51V", "quadrupole_coupling_size_MHz": 6.55, "highest_NQR_line_MHz": 1.34}, "V2": {"Vzz_1e21_V_per_m2": 1.45, "asymmetry": 0.55, "Vzz_axis": "along c", "isotope": "51V", "quadrupole_coupling_size_MHz": 1.82, "highest_NQR_line_MHz": 0.378}, "V3": {"Vzz_1e21_V_per_m2": 3.51, "asymmetry": 0.29, "Vzz_axis": "at 85° to its shortest bond (to O)", "isotope": "51V", "quadrupole_coupling_size_MHz": 4.42, "highest_NQR_line_MHz": 0.938}, "O1": {"Vzz_1e21_V_per_m2": -5.04, "asymmetry": 0.74, "isotope": "17O", "quadrupole_coupling_size_MHz": 3.12, "highest_NQR_line_MHz": 0.861}, "O2": {"Vzz_1e21_V_per_m2": -2.34, "asymmetry": 0.48, "isotope": "17O", "quadrupole_coupling_size_MHz": 1.45, "highest_NQR_line_MHz": 0.417}, "O3": {"Vzz_1e21_V_per_m2": 4.61, "asymmetry": 0.98, "isotope": "17O", "quadrupole_coupling_size_MHz": 2.86, "highest_NQR_line_MHz": 0.757}, "O4": {"Vzz_1e21_V_per_m2": -5.55, "asymmetry": 0.52, "isotope": "17O", "quadrupole_coupling_size_MHz": 3.44, "highest_NQR_line_MHz": 0.983}, "O5": {"Vzz_1e21_V_per_m2": 1.94, "asymmetry": 0.32, "isotope": "17O", "quadrupole_coupling_size_MHz": 1.2, "highest_NQR_line_MHz": 0.353}, "O6": {"Vzz_1e21_V_per_m2": -4.09, "asymmetry": 0.97, "isotope": "17O", "quadrupole_coupling_size_MHz": 2.53, "highest_NQR_line_MHz": 0.674}, "O7": {"Vzz_1e21_V_per_m2": -2.25, "asymmetry": 0.2, "isotope": "17O", "quadrupole_coupling_size_MHz": 1.39, "highest_NQR_line_MHz": 0.414}, "O8": {"Vzz_1e21_V_per_m2": -3.13, "asymmetry": 0.53, "isotope": "17O", "quadrupole_coupling_size_MHz": 1.93, "highest_NQR_line_MHz": 0.553}}}, "structure": {"cell": {"a": 15.451, "b": 3.565, "c": 10.154, "beta": 110.54}, "sites": [["V", "4i", 0.1171, 0, 0.1145], ["V", "4i", 0.2907, 0, 0.414], ["V", "4i", 0.3398, 0, 0.1114], ["O", "2a", 0, 0, 0], ["O", "4i", 0.1123, 0, 0.2672], ["O", "4i", 0.1825, 0, 0.9438], ["O", "4i", 0.2439, 0, 0.5744], ["O", "4i", 0.2672, 0, 0.2235], ["O", "4i", 0.3637, 0, 0.9258], ["O", "4i", 0.3978, 0, 0.4792], ["O", "4i", 0.4404, 0, 0.2202]], "relaxed_in": "r²SCAN", "starting_structure": "a calculated one from the Materials Project"}, "ground_state": {"method": "r²SCAN", "program": "dft", "energy_above_hull_meV_per_atom": 35, "magnetic_order": "none"}, "notes_on_the_results": {"notes": ["By Löwdin's projections, V1's d orbitals hold 3.21 electrons, and dxy + dx²−y² − (dxz + dyz)/2 − dz² is +0.17, with z along the axis of Vzz; V2's d orbitals hold 3.22 electrons, and dxy + dx²−y² − (dxz + dyz)/2 − dz² is +0.21, with z along the axis of Vzz; V3's d orbitals hold 3.22 electrons, and dxy + dx²−y² − (dxz + dyz)/2 − dz² is +0.21, with z along the axis of Vzz. These counts move charge from anions to cations, so they compare only between sites with like neighbours, and to about 0.03 electron. A positive imbalance makes Vzz more positive, but uneven p orbitals, which aren't counted, often outweigh it.", "Where the asymmetry is near 1, Vzz's sign and axis say little.", "The remaining notes are on the crystal's structure and ground state.", "The crystal lies 35 meV per atom above another structure of this formula, one from our own calculations in space group P4/n.", "Another structure of this formula, a measured one (COD 2020756) in space group Pmmn, lies 23 meV per atom below the crystal."]}, "run_times": {"this_property": ["r²SCAN single point with electric field gradients (21 atoms, 180 k-points): 14 s on 16 vCPUs (AMD EPYC).", "r²SCAN single point (21 atoms, 180 k-points): 19 s on 16 vCPUs (AMD EPYC).", "Together these used 8.8 vCPU-minutes."]}}